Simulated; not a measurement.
{"formula": "HgZnSe2", "space_group": "Pna2_1", "property": "point defect", "of": {"defect": "Se vacancy", "site": ["Se", "4a", 0.0963, 0.1387, 0.6113]}, "method": {"name": "DD-RSH-CAM supercell at one k-point, with the atoms held where r²SCAN+rVV10 left them after a search in PBEsol, and corrected for its size", "program": "VASP 6.6.1, with our DFT code for the band gap and the permittivities, and pydefect 0.10.1 for the correction", "known_error": "Seven anion vacancies' levels were 0.2 eV from measured ones on average."}, "notes": ["Only the nearest neighbours are listed, so longer bonds may be left out.", "The remaining notes are on the crystal's structure and ground state.", "Without spin–orbit coupling, a narrow gap in r²SCAN+rVV10 of a compound of Sb, Te, Hg or Tl can be too wide as well as too narrow."], "caution": "Some of these results are doubtful; see the notes after them.", "structure": {"cell": {"a": 7.162, "b": 8.323, "c": 6.83}, "sites": [["Hg", "4a", 0.0875, 0.1241, 0], ["Zn", "4a", 0.0788, 0.6255, 0.0027], ["Se", "4a", 0.0678, 0.6113, 0.6452], ["Se", "4a", 0.0963, 0.1387, 0.6113]], "relaxed_in": "r²SCAN+rVV10", "starting_structure": "a calculated one from the Alexandria database"}, "values": {"host_band_gap_eV": 1.46, "stable_charges": [2, 0], "further_charges_may_be_stable": true, "transition_levels": [{"charges": "+2/0", "above_valence_band_eV": 0.94, "below_conduction_band_eV": 0.52}]}, "ground_state": {"method": "r²SCAN+rVV10", "program": "our DFT code", "energy_above_hull_meV_per_atom": 20, "magnetic_order": "none"}, "notes_on_the_results": {"notes": ["Charges from +2 to 0 were calculated, in a supercell of 48 atoms whose images lie 9.9 Å apart. There, at one mean-value k-point, away from Γ, VASP relaxed nine defect structures with PBEsol, and then, with r²SCAN+rVV10, the best at each charge that the defect held. A relaxation stops, often at its first step in the second functional, once it is predicted to gain under 4 meV more in the first or 8 meV in the second, and that gain is counted. One that runs out of steps may have up to 50 meV left. The size correction (after Kumagai and Oba) uses a static permittivity of 13.9 to 15.2 by axis. Of two sites it is on the one that is lowest at a charge of +2, by 0.01 eV in PBEsol. Its other charges were started only there, and on another site its levels may differ.", "VASP then ran DD-RSH-CAM on three of the defect's structures and on the perfect cell, with the atoms held. Those are the states that were stable in r²SCAN or might become so, and the hybrid hasn't tested any other charge. The valence-band top is the perfect cell's highest level, moved by r²SCAN's step from its k-point to the true top, and the gap of 1.5 eV is DD-RSH-CAM's by our DFT code. These values leave out spin–orbit coupling, which narrows the ground state's gap by 0.10 eV. DD-RSH-CAM's share of exact exchange falls from 100% at short range to 12% at long range, which is the inverse of the crystal's electronic permittivity, and is half way between at 0.4 Å.", "As the Fermi level rises through the gap, the defect's charge goes from +2 to 0. (+2/0) lies 0.94 eV above the valence-band top and 0.52 eV below the conduction-band bottom. It takes more than one electron at once (negative U), and there the charge +1 lies 0.50 eV higher by a hydrogen-like estimate. No negative state was found to be stable in the gap.", "Counting from the valence-band top, the study from r²SCAN+rVV10's energies, in HSE06's gap of 1.1 eV, has (+2/0) at 0.47 eV. That puts (+2/0) 0.60 eV below HSE06's conduction-band bottom.", "At a charge of +2, its 2 nearest Zn (at first 2.44 Å away) move about 0.65 Å outwards, and its 2 nearest Hg (at first 2.66 Å away) move about 0.6 Å outwards. At a charge of 0, one Hg atom nearby moves 2.0 Å towards the site, and then has 2 Zn at 2.85 to 2.92 Å and 1 Hg at 3.52 Å.", "No run was made at a negative charge, since the search stops where PBEsol shows no level of the defect's own for more electrons, so such a state isn't ruled out.", "Another form of this crystal is 3 meV per atom lower, so this one may be unstable to a distortion that this supercell can't hold."]}, "run_times": {"this_property": ["Our DFT code, r²SCAN DFPT permittivity and Born charges with their ground state (16 atoms, 96 k-points, further k-points of its own for the field's response): 4.8 min on 16 vCPUs (Intel Xeon).", "Our DFT code, RPA@r²SCAN dielectric matrix at one q-point with its ground state (16 atoms, 2 k-points, 1,698 empty bands, 150 eV screening cutoff): 67 s on 16 vCPUs (AMD EPYC).", "Our DFT code, DD-RSH-CAM single point (16 atoms, 54 k-points): 3.2 min on 32 vCPUs (AMD EPYC).", "Our DFT code, r²SCAN single point, 2 runs (16 atoms): 31 s (36 k-points) and 46 s (96 k-points) on 4 vCPUs (AMD EPYC).", "Our DFT code, r²SCAN single point with band energies (16 atoms, 72 k-points, bands at 93 k-points): 37 s on 16 vCPUs (AMD EPYC).", "Our DFT code, r²SCAN single point with band energies, 2 runs (16 atoms, bands at 4 k-points): 30 s (54 k-points) and 61 s (72 k-points) on 4 vCPUs (AMD EPYC).", "Our DFT code, HSE06 single point (16 atoms, 54 k-points): 2.6 min on 32 vCPUs (AMD EPYC).", "Our DFT code, r²SCAN DFPT Γ-point phonons, permittivity and Born charges with their ground state (16 atoms, 96 k-points, further k-points of its own for the field's response): 5.2 min on 16 vCPUs (AMD EPYC).", "pydefect, finite-size charge corrections, 19 runs: 2 to 6 s each on 4 vCPUs (AMD EPYC), summing to 60 s.", "Its runs, timed or not, include those on the perfect crystal, and the semilocal search for the defect's structures."]}}